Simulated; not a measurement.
{"formula": "KTlSn2Cl6", "space_group": "C2/c", "property": "Bader charges", "method": {"name": "r²SCAN+rVV10, with Bader's analysis of the density", "program": "our DFT code", "known_error": "In our tests on over 100 crystals, our DFT code's and VASP's mean charges of an element differed by 0.01 e in the median, and by about 0.3 e at most, in perchlorates, where our DFT code's match a calculation with all the electrons."}, "notes": ["A Bader charge is not an oxidation state: in a salt it's usually smaller, and in an alloy it also counts how the atoms share the space.", "Our own script averages the atoms' charges, and gives any maximum of the density on a bond between two like atoms of a non-metal or metalloid to those atoms.", "The values leave out spin–orbit coupling.", "The remaining notes are on the crystal's structure and ground state.", "Without spin–orbit coupling, the gap in r²SCAN+rVV10 of a halide of Tl or Pb is typically about 10% too narrow.", "With spin–orbit coupling a gap in r²SCAN+rVV10 is usually too narrow, so it needn't be nearer the real one than the gap without."], "caution": "The crystal's structure or ground state is in some doubt; see the notes after the results.", "structure": {"cell": {"a": 15.869, "b": 10.157, "c": 8.363, "beta": 120.32}, "sites": [["K", "4e", 0, 0.173, 0.25], ["Tl", "4e", 0, 0.663, 0.25], ["Sn", "8f", 0.2439, 0.031, 1.1603], ["Cl", "8f", 0.1091, 0.0734, 0.708], ["Cl", "8f", 0.1654, 0.254, 0.1614], ["Cl", "8f", 0.112, 0.411, 0.5124]], "relaxed_in": "r²SCAN+rVV10", "starting_structure": "a calculated one from the Alexandria database"}, "values": {"mean_charges_e": {"K": 0.87, "Tl": 0.76, "Sn": 1.29, "Cl": -0.7}, "mean_basin_volumes_Å3": {"K": 20.8, "Tl": 29.7, "Sn": 25.3, "Cl": 31.6}}, "ground_state": {"method": "r²SCAN+rVV10", "program": "our DFT code", "energy_above_hull_meV_per_atom": 33, "magnetic_order": "none"}, "notes_on_the_results": {"notes": ["The remaining notes are on the crystal's structure and ground state.", "The crystal's relaxation moved far from the starting structure."]}, "run_times": {"this_property": ["Our DFT code, r²SCAN+rVV10 single point with Bader charges (20 atoms, 72 k-points): 18 s on 16 vCPUs (Intel Xeon)."]}}